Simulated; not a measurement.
{"material": "amorphous Al₀.₉Sr₀.₁O₁.₄₅ on GaN", "family": "amorphous insulators on GaN and silicon carbide", "design": {"channel": "GaN", "host": "Al", "guest": "Sr", "share": 0.1, "nitrogen": 0}, "what": "one periodic stack of amorphous Al₀.₉Sr₀.₁O₁.₄₅ and GaN(0001), with two interfaces", "formula": "Al46Ga120Sr5H18N120O83", "method": "Quenched from the melt with the learned potential PET-MAD, and partly relaxed in r²SCAN with the channel's inner planes held. The barriers use this stack's line-up, HSE06 edges for the channel, and dielectric-dependent PBE0 edges for the vibrating glass. The channel is two mirrored halves, whose backs are capped with hydrogen and face each other across a gap.", "check_against_measurements": {"summary": "Barriers for holes were compared with 18 photoemission values from three groups, mostly of simple oxides on GaN. A change of insulator within one group's values was 0.63 eV off, against 1.03 eV for predicting no change, but among the metal oxides alone it was hardly better than predicting no change. Barriers for electrons failed the same check (1.6 eV off, no better than no change), and oxynitrides, the interface's own dipole and the other properties are unchecked.", "properties": {"barrier for holes": {"bar": "missed, with an error in a change of 0.63 eV, where 0.5 was allowed and predicting no change gives 1.03", "least_change_taken_as_resolved": "0.65 eV"}}, "failed": {"barrier for electrons": "an error in a change of 1.63 eV, against a bar of 0.50 and 1.60 for predicting no change"}}, "known_limit": "Against 12 measured cases on GaN and SiC, ten of this method's conduction edges were within about 0.8 eV, as often high as low. MgO's was about 3 eV too low, and that of an oxide of Al and Ti 1.5 eV too high. So a change in the barrier for electrons between insulators was no better than predicting none.", "caveats": ["By our own rule, a cell is partly crystallised if its cations' strongest Bragg peak is over half a perfect crystal's. Glassy ones have 0.15 to 0.4 of it, and some lie between.", "The hybrid's gaps of these glasses can miss those of real films by about 2 eV either way. Silica's is 9.9 eV against a measured 8.9 (Afanas'ev and Stesmans, 2000), and MgO's barriers on GaN are 2.3 eV for holes and 0.1 for electrons, against a measured 1.2 and 2.8 (Supardan and colleagues, 2019)."], "against_photoemission": "This very pair wasn't compared. In the check's Al₂O₃ on GaN, the insulator's conduction edge over the channel's valence edge is 0.13 eV above the median of 3 series of measurements (whose values span 0.8 eV), and the barrier for holes is within 0.1 eV of the median of 2 series of measurements (whose values span 0.8 eV). This design may miss by another amount.", "quench_ps": 13.8, "partly_crystallised": false, "strongest_bragg_peak_of_the_cations": 0.206, "barriers_ev": {"electrons": 2.287, "holes": 1.717}, "r2scan_gap_at_one_k_point_ev": 2.186, "largest_force_left_ev_angstrom": 0.063, "structure_from_learned_potential": {"lattice_angstrom": [[9.567, 5.524, 0.0], [-9.567, 5.524, 0.0], [0.0, 0.0, 45.777]], "sites_fractional": [["Ga", 0.0052, 0.4995, 0.611], ["Ga", 0.1714, 0.8309, 0.6136], ["Ga", 0.0023, 0.9938, 0.6149], ["Ga", 0.1751, 0.3368, 0.6096], ["Ga", 0.335, 0.6675, 0.611], ["Ga", 0.3376, 0.1683, 0.6156], ["Ga", 0.5065, 0.5082, 0.6126], ["Ga", 0.6733, 0.833, 0.6122], ["Ga", 0.5195, 0.0032, 0.6167], ["Ga", 0.6724, 0.3353, 0.612], ["Ga", 0.8409, 0.6667, 0.6125], ["Ga", 0.8464, 0.1736, 0.6123], ["N", 0.1687, 0.6672, 0.5974], ["N", 0.3451, 0.0019, 0.6028], ["N", 0.1685, 0.1624, 0.6001], ["N", 0.3402, 0.5033, 0.597], ["N", 0.5065, 0.8349, 0.5996], ["N", 0.5022, 0.3361, 0.6001], ["N", 0.6764, 0.6693, 0.5985], ["N", 0.8406, 0.0019, 0.5994], ["N", 0.6756, 0.1688, 0.599], ["N", 0.8392, 0.5013, 0.5979], ["N", 0.0065, 0.8338, 0.5988], ["N", 0.0079, 0.336, 0.5974], ["Ga", 0.1665, 0.6669, 0.5555], ["Ga", 0.3356, 0.0004, 0.5579], ["Ga", 0.1666, 0.1648, 0.5567], ["Ga", 0.3346, 0.5009, 0.5552], ["Ga", 0.501, 0.8344, 0.5566], ["Ga", 0.4998, 0.3336, 0.5568], ["Ga", 0.6679, 0.6669, 0.556], ["Ga", 0.8348, 0.0004, 0.5565], ["Ga", 0.6674, 0.1664, 0.5565], ["Ga", 0.8339, 0.5003, 0.5558], ["Ga", 0.0008, 0.8335, 0.5564], ["Ga", 0.0004, 0.3336, 0.5552], ["N", 0.0, 0.5, 0.5422], ["N", 0.1667, 0.8333, 0.5422], ["N", 0.0, 0.0, 0.5422], ["N", 0.1667, 0.3333, 0.5422], ["N", 0.3333, 0.6667, 0.5422], ["N", 0.3333, 0.1667, 0.5422], ["N", 0.5, 0.5, 0.5422], ["N", 0.6667, 0.8333, 0.5422], ["N", 0.5, 0.0, 0.5422], ["N", 0.6667, 0.3333, 0.5422], ["N", 0.8333, 0.6667, 0.5422], ["N", 0.8333, 0.1667, 0.5422], ["Ga", 0.0, 0.5, 0.4994], ["Ga", 0.1667, 0.8333, 0.4994], ["Ga", 0.0, 0.0, 0.4994], ["Ga", 0.1667, 0.3333, 0.4994], ["Ga", 0.3333, 0.6667, 0.4994], ["Ga", 0.3333, 0.1667, 0.4994], ["Ga", 0.5, 0.5, 0.4994], ["Ga", 0.6667, 0.8333, 0.4994], ["Ga", 0.5, 0.0, 0.4994], ["Ga", 0.6667, 0.3333, 0.4994], ["Ga", 0.8333, 0.6667, 0.4994], ["Ga", 0.8333, 0.1667, 0.4994], ["N", 0.1667, 0.6667, 0.4855], ["N", 0.3333, 1.0, 0.4855], ["N", 0.1667, 0.1667, 0.4855], ["N", 0.3333, 0.5, 0.4855], ["N", 0.5, 0.8333, 0.4855], ["N", 0.5, 0.3333, 0.4855], ["N", 0.6667, 0.6667, 0.4855], ["N", 0.8333, 1.0, 0.4855], ["N", 0.6667, 0.1667, 0.4855], ["N", 0.8333, 0.5, 0.4855], ["N", 0.0, 0.8333, 0.4855], ["N", 1.0, 0.3333, 0.4855], ["Ga", 0.1667, 0.6667, 0.4427], ["Ga", 0.3333, 1.0, 0.4427], ["Ga", 0.1667, 0.1667, 0.4427], ["Ga", 0.3333, 0.5, 0.4427], ["Ga", 0.5, 0.8333, 0.4427], ["Ga", 0.5, 0.3333, 0.4427], ["Ga", 0.6667, 0.6667, 0.4427], ["Ga", 0.8333, 1.0, 0.4427], ["Ga", 0.6667, 0.1667, 0.4427], ["Ga", 0.8333, 0.5, 0.4427], ["Ga", 0.0, 0.8333, 0.4427], ["Ga", 1.0, 0.3333, 0.4427], ["N", 0.0, 0.5, 0.4287], ["N", 0.1667, 0.8333, 0.4287], ["N", 0.0, 0.0, 0.4287], ["N", 0.1667, 0.3333, 0.4287], ["N", 0.3333, 0.6667, 0.4287], ["N", 0.3333, 0.1667, 0.4287], ["N", 0.5, 0.5, 0.4287], ["N", 0.6667, 0.8333, 0.4287], ["N", 0.5, 0.0, 0.4287], ["N", 0.6667, 0.3333, 0.4287], ["N", 0.8333, 0.6667, 0.4287], ["N", 0.8333, 0.1667, 0.4287], ["Ga", 0.0, 0.5, 0.386], ["Ga", 0.1667, 0.8333, 0.386], ["Ga", 0.0, 0.0, 0.386], ["Ga", 0.1667, 0.3333, 0.386], ["Ga", 0.3333, 0.6667, 0.386], ["Ga", 0.3333, 0.1667, 0.386], ["Ga", 0.5, 0.5, 0.386], ["Ga", 0.6667, 0.8333, 0.386], ["Ga", 0.5, 0.0, 0.386], ["Ga", 0.6667, 0.3333, 0.386], ["Ga", 0.8333, 0.6667, 0.386], ["Ga", 0.8333, 0.1667, 0.386], ["N", 0.1667, 0.6667, 0.372], ["N", 0.3333, 1.0, 0.372], ["N", 0.1667, 0.1667, 0.372], ["N", 0.3333, 0.5, 0.372], ["N", 0.5, 0.8333, 0.372], ["N", 0.5, 0.3333, 0.372], ["N", 0.6667, 0.6667, 0.372], ["N", 0.8333, 1.0, 0.372], ["N", 0.6667, 0.1667, 0.372], ["N", 0.8333, 0.5, 0.372], ["N", 0.0, 0.8333, 0.372], ["N", 1.0, 0.3333, 0.372], ["H", 0.3333, 1.0, 0.3497], ["H", 0.1667, 0.1667, 0.3497], ["H", 0.3333, 0.5, 0.3497], ["H", 0.5, 0.8333, 0.3497], ["H", 0.6667, 0.6667, 0.3497], ["H", 0.6667, 0.1667, 0.3497], ["H", 0.8333, 0.5, 0.3497], ["H", 0.0, 0.8333, 0.3497], ["H", 1.0, 0.3333, 0.3497], ["Ga", 0.9945, 0.506, 0.0027], ["Ga", 0.1557, 0.8336, 0.9998], ["Ga", 0.9905, 0.0015, 0.0015], ["Ga", 0.1598, 0.3375, 0.0018], ["Ga", 0.3242, 0.6705, 0.0008], ["Ga", 0.3248, 0.1737, 0.9992], ["Ga", 0.4991, 0.5058, 0.9989], ["Ga", 0.6602, 0.8396, 0.0011], ["Ga", 0.4961, 0.007, 0.0034], ["Ga", 0.6615, 0.3299, 0.9972], ["Ga", 0.8256, 0.6705, 0.9983], ["Ga", 0.8343, 0.1759, 0.0015], ["N", 0.1617, 0.6722, 0.0154], ["N", 0.3235, 0.0043, 0.0129], ["N", 0.1571, 0.1686, 0.0145], ["N", 0.3322, 0.5055, 0.0134], ["N", 0.4924, 0.8352, 0.0149], ["N", 0.4977, 0.3369, 0.0125], ["N", 0.661, 0.6719, 0.0133], ["N", 0.8262, 0.0039, 0.015], ["N", 0.6659, 0.171, 0.0151], ["N", 0.8232, 0.5022, 0.0127], ["N", 0.9912, 0.8347, 0.0143], ["N", 0.9975, 0.3409, 0.016], ["Ga", 0.1665, 0.6676, 0.0574], ["Ga", 0.3309, 0.0004, 0.0564], ["Ga", 0.1656, 0.1666, 0.057], ["Ga", 0.3341, 0.5011, 0.0565], ["Ga", 0.4992, 0.8331, 0.0572], ["Ga", 0.5004, 0.3339, 0.0558], ["Ga", 0.6662, 0.6671, 0.0564], ["Ga", 0.8325, 0.0005, 0.0572], ["Ga", 0.6674, 0.1681, 0.0572], ["Ga", 0.8309, 0.5, 0.0561], ["Ga", 0.9987, 0.8329, 0.0567], ["Ga", 0.9999, 0.3341, 0.0578], ["N", 0.0, 0.5, 0.0707], ["N", 0.1667, 0.8333, 0.0707], ["N", 0.0, 0.0, 0.0707], ["N", 0.1667, 0.3333, 0.0707], ["N", 0.3333, 0.6667, 0.0707], ["N", 0.3333, 0.1667, 0.0707], ["N", 0.5, 0.5, 0.0707], ["N", 0.6667, 0.8333, 0.0707], ["N", 0.5, 0.0, 0.0707], ["N", 0.6667, 0.3333, 0.0707], ["N", 0.8333, 0.6667, 0.0707], ["N", 0.8333, 0.1667, 0.0707], ["Ga", 0.0, 0.5, 0.1135], ["Ga", 0.1667, 0.8333, 0.1135], ["Ga", 0.0, 0.0, 0.1135], ["Ga", 0.1667, 0.3333, 0.1135], ["Ga", 0.3333, 0.6667, 0.1135], ["Ga", 0.3333, 0.1667, 0.1135], ["Ga", 0.5, 0.5, 0.1135], ["Ga", 0.6667, 0.8333, 0.1135], ["Ga", 0.5, 0.0, 0.1135], ["Ga", 0.6667, 0.3333, 0.1135], ["Ga", 0.8333, 0.6667, 0.1135], ["Ga", 0.8333, 0.1667, 0.1135], ["N", 0.1667, 0.6667, 0.1275], ["N", 0.3333, 1.0, 0.1275], ["N", 0.1667, 0.1667, 0.1275], ["N", 0.3333, 0.5, 0.1275], ["N", 0.5, 0.8333, 0.1275], ["N", 0.5, 0.3333, 0.1275], ["N", 0.6667, 0.6667, 0.1275], ["N", 0.8333, 1.0, 0.1275], ["N", 0.6667, 0.1667, 0.1275], ["N", 0.8333, 0.5, 0.1275], ["N", 0.0, 0.8333, 0.1275], ["N", 1.0, 0.3333, 0.1275], ["Ga", 0.1667, 0.6667, 0.1702], ["Ga", 0.3333, 1.0, 0.1702], ["Ga", 0.1667, 0.1667, 0.1702], ["Ga", 0.3333, 0.5, 0.1702], ["Ga", 0.5, 0.8333, 0.1702], ["Ga", 0.5, 0.3333, 0.1702], ["Ga", 0.6667, 0.6667, 0.1702], ["Ga", 0.8333, 1.0, 0.1702], ["Ga", 0.6667, 0.1667, 0.1702], ["Ga", 0.8333, 0.5, 0.1702], ["Ga", 0.0, 0.8333, 0.1702], ["Ga", 1.0, 0.3333, 0.1702], ["N", 0.0, 0.5, 0.1842], ["N", 0.1667, 0.8333, 0.1842], ["N", 0.0, 0.0, 0.1842], ["N", 0.1667, 0.3333, 0.1842], ["N", 0.3333, 0.6667, 0.1842], ["N", 0.3333, 0.1667, 0.1842], ["N", 0.5, 0.5, 0.1842], ["N", 0.6667, 0.8333, 0.1842], ["N", 0.5, 0.0, 0.1842], ["N", 0.6667, 0.3333, 0.1842], ["N", 0.8333, 0.6667, 0.1842], ["N", 0.8333, 0.1667, 0.1842], ["Ga", 0.0, 0.5, 0.2269], ["Ga", 0.1667, 0.8333, 0.2269], ["Ga", 0.0, 0.0, 0.2269], ["Ga", 0.1667, 0.3333, 0.2269], ["Ga", 0.3333, 0.6667, 0.2269], ["Ga", 0.3333, 0.1667, 0.2269], ["Ga", 0.5, 0.5, 0.2269], ["Ga", 0.6667, 0.8333, 0.2269], ["Ga", 0.5, 0.0, 0.2269], ["Ga", 0.6667, 0.3333, 0.2269], ["Ga", 0.8333, 0.6667, 0.2269], ["Ga", 0.8333, 0.1667, 0.2269], ["N", 0.1667, 0.6667, 0.2409], ["N", 0.3333, 1.0, 0.2409], ["N", 0.1667, 0.1667, 0.2409], ["N", 0.3333, 0.5, 0.2409], ["N", 0.5, 0.8333, 0.2409], ["N", 0.5, 0.3333, 0.2409], ["N", 0.6667, 0.6667, 0.2409], ["N", 0.8333, 1.0, 0.2409], ["N", 0.6667, 0.1667, 0.2409], ["N", 0.8333, 0.5, 0.2409], ["N", 0.0, 0.8333, 0.2409], ["N", 1.0, 0.3333, 0.2409], ["H", 0.3333, 1.0, 0.2632], ["H", 0.1667, 0.1667, 0.2632], ["H", 0.3333, 0.5, 0.2632], ["H", 0.5, 0.8333, 0.2632], ["H", 0.6667, 0.6667, 0.2632], ["H", 0.6667, 0.1667, 0.2632], ["H", 0.8333, 0.5, 0.2632], ["H", 0.0, 0.8333, 0.2632], ["H", 1.0, 0.3333, 0.2632], ["O", 0.8141, 0.0377, 0.9109], ["Al", 0.1544, 0.6428, 0.6727], ["O", 0.2859, 0.307, 0.9108], ["O", 0.4695, 0.5937, 0.773], ["O", 0.0466, 0.2944, 0.7622], ["O", 0.1237, 0.9783, 0.9207], ["Al", 0.8921, 0.8664, 0.8289], ["Al", 0.0303, 0.3784, 0.9429], ["Al", 0.4249, 0.8003, 0.7121], ["O", 0.989, 0.6229, 0.6941], ["Al", 0.7331, 0.1768, 0.7818], ["Al", 0.744, 0.3574, 0.9254], ["Al", 0.1219, 0.6304, 0.8207], ["O", 0.3717, 0.4186, 0.6937], ["O", 0.9007, 0.7957, 0.9048], ["Al", 0.8961, 0.2257, 0.7371], ["Al", 0.9735, 0.8394, 0.9419], ["Al", 0.0786, 0.8572, 0.8903], ["O", 0.6834, 0.0518, 0.8126], ["Al", 0.478, 0.2505, 0.7558], ["Al", 0.2075, 0.9404, 0.8391], ["Al", 0.0345, 0.3358, 0.6743], ["Al", 0.7083, 0.5442, 0.7217], ["O", 0.0481, 0.918, 0.7076], ["O", 0.2994, 0.6544, 0.6499], ["Sr", 0.5251, 0.1734, 0.6856], ["Al", 0.1391, 0.6627, 0.9423], ["O", 0.4809, 0.702, 0.6938], ["O", 0.8071, 0.6868, 0.9579], ["O", 0.1921, 0.2804, 0.8119], ["O", 0.6515, 0.8763, 0.9603], ["O", 0.6953, 0.4745, 0.915], ["O", 0.2577, 0.7674, 0.701], ["O", 0.2989, 0.6893, 0.8745], ["Sr", 0.5055, 0.1987, 0.866], ["O", 0.1961, 0.5614, 0.796], ["O", 0.5078, 0.974, 0.7227], ["Al", 0.8615, 0.6269, 0.7848], ["O", 0.3319, 0.1819, 0.6561], ["Al", 0.2654, 0.1457, 0.9239], ["O", 0.7953, 0.9183, 0.855], ["O", 0.4407, 0.8789, 0.7859], ["O", 0.1543, 0.5228, 0.9198], ["O", 0.7345, 0.391, 0.8473], ["Al", 0.323, 0.3769, 0.9454], ["Al", 0.0044, 0.7902, 0.6738], ["O", 0.8882, 0.3005, 0.8062], ["Al", 0.8236, 0.072, 0.8348], ["Al", 0.6591, 0.5923, 0.9321], ["O", 0.9964, 0.9453, 0.6552], ["Sr", 0.2711, 0.4489, 0.7368], ["O", 0.4955, 0.0014, 0.9637], ["Al", 0.8387, 0.4911, 0.6678], ["O", 0.657, 0.1877, 0.9058], ["O", 0.6199, 0.6859, 0.9053], ["Al", 0.5153, 0.907, 0.8211], ["O", 0.1775, 0.4995, 0.6911], ["O", 0.234, 0.8868, 0.7517], ["O", 0.9215, 0.3216, 0.705], ["O", 0.0986, 0.7895, 0.9609], ["O", 0.2109, 0.8057, 0.8222], ["Al", 0.8081, 0.1782, 0.897], ["Al", 0.7653, 0.7829, 0.882], ["O", 0.781, 0.0808, 0.7574], ["O", 0.3142, 0.1115, 0.8296], ["O", 0.6584, 0.2839, 0.9586], ["O", 0.8255, 0.0053, 0.7002], ["O", 0.5061, 0.5728, 0.65], ["Al", 0.1287, 0.5882, 0.8867], ["O", 0.4975, 0.9733, 0.8541], ["O", 0.9928, 0.4763, 0.6524], ["O", 0.6866, 0.5246, 0.7985], ["Al", 0.3854, 0.6866, 0.7864], ["Al", 0.3389, 0.2718, 0.8191], ["O", 0.4957, 0.511, 0.9568], ["Sr", 0.4336, 0.5781, 0.8645], ["O", 0.0109, 0.5087, 0.9629], ["Al", 0.8761, 0.3674, 0.8405], ["O", 0.7021, 0.8534, 0.6529], ["Al", 0.9049, 0.4764, 0.7251], ["O", 0.4189, 0.3104, 0.7846], ["Al", 0.6699, 0.5018, 0.8373], ["Al", 0.2619, 0.2734, 0.6735], ["O", 0.7459, 0.4274, 0.7032], ["Al", 0.4329, 0.9762, 0.7566], ["Al", 0.7399, 0.0202, 0.6679], ["O", 0.8495, 0.6045, 0.7467], ["O", 0.3439, 0.7046, 0.746], ["Al", 0.3761, 0.868, 0.8798], ["O", 0.9444, 0.9663, 0.9617], ["O", 0.8875, 0.176, 0.6527], ["O", 0.0872, 0.7037, 0.9065], ["O", 0.7171, 0.686, 0.7044], ["O", 0.8884, 0.1889, 0.9625], ["O", 0.1002, 0.2014, 0.6928], ["O", 0.413, 0.1435, 0.9152], ["Al", 0.519, 0.094, 0.931], ["O", 0.5658, 0.4289, 0.7432], ["O", 0.1384, 0.7858, 0.6529], ["Al", 0.4829, 0.848, 0.9474], ["O", 0.3542, 0.1394, 0.7308], ["O", 0.8895, 0.7905, 0.795], ["O", 0.2544, 0.9274, 0.876], ["O", 0.5569, 0.1545, 0.7694], ["O", 0.0393, 0.5159, 0.8529], ["O", 0.9348, 0.0436, 0.8111], ["Al", 0.5388, 0.4894, 0.778], ["Al", 0.3446, 0.5434, 0.6716], ["O", 0.9631, 0.5616, 0.8001], ["O", 0.3186, 0.7131, 0.9606], ["Al", 0.1935, 0.7199, 0.7372], ["O", 0.7456, 0.6735, 0.8509], ["O", 0.8366, 0.3381, 0.7555], ["O", 0.5874, 0.0241, 0.656], ["O", 0.6924, 0.3495, 0.6511], ["O", 0.853, 0.2105, 0.8599], ["O", 0.849, 0.652, 0.6535], ["O", 0.4618, 0.9123, 0.9143], ["O", 0.1733, 0.3713, 0.9617], ["O", 0.302, 0.2138, 0.9612], ["O", 0.482, 0.401, 0.8413], ["Al", 0.9866, 0.0236, 0.6883], ["Al", 0.6228, 0.7017, 0.6755], ["Sr", 0.8218, 0.885, 0.75], ["Al", 0.1774, 0.0048, 0.7376], ["O", 0.0343, 0.8875, 0.8519], ["Al", 0.0681, 0.1707, 0.7868], ["Al", 0.0101, 0.4372, 0.7788], ["O", 0.8983, 0.3435, 0.9159], ["O", 0.0868, 0.0638, 0.7597], ["Al", 0.8255, 0.017, 0.9474], ["O", 0.0639, 0.5518, 0.7459], ["O", 0.1933, 0.3593, 0.6497], ["O", 0.4703, 0.7302, 0.8225]]}, "structure_after_r2scan": {"lattice_angstrom": [[9.567, 5.524, 0.0], [-9.567, 5.524, 0.0], [0.0, 0.0, 45.777]], "sites_fractional": [["Ga", 0.0044, 0.4969, 0.611], ["Ga", 0.1706, 0.8279, 0.6138], ["Ga", 0.0013, 0.9907, 0.6149], ["Ga", 0.1743, 0.3337, 0.6096], ["Ga", 0.3339, 0.6646, 0.611], ["Ga", 0.3369, 0.1656, 0.6153], ["Ga", 0.5057, 0.5056, 0.6124], ["Ga", 0.6722, 0.83, 0.6122], ["Ga", 0.5191, 0.0007, 0.6165], ["Ga", 0.6718, 0.3331, 0.6118], ["Ga", 0.8403, 0.664, 0.6125], ["Ga", 0.8454, 0.1707, 0.6124], ["N", 0.168, 0.6647, 0.5973], ["N", 0.3442, 0.9991, 0.6026], ["N", 0.1676, 0.1595, 0.5999], ["N", 0.3393, 0.5008, 0.5969], ["N", 0.5055, 0.8319, 0.5995], ["N", 0.5017, 0.3339, 0.5999], ["N", 0.676, 0.6671, 0.5984], ["N", 0.8395, 0.999, 0.5994], ["N", 0.6754, 0.1666, 0.5989], ["N", 0.839, 0.4993, 0.5977], ["N", 0.0061, 0.8313, 0.5988], ["N", 0.0073, 0.3334, 0.5974], ["Ga", 0.1664, 0.6667, 0.5556], ["Ga", 0.3355, 1.0, 0.558], ["Ga", 0.1664, 0.1644, 0.5568], ["Ga", 0.3344, 0.5006, 0.5553], ["Ga", 0.5009, 0.834, 0.5567], ["Ga", 0.4996, 0.3334, 0.5569], ["Ga", 0.668, 0.6668, 0.5561], ["Ga", 0.8348, 0.0001, 0.5567], ["Ga", 0.6674, 0.1661, 0.5565], ["Ga", 0.834, 0.5003, 0.5558], ["Ga", 0.0007, 0.8332, 0.5565], ["Ga", 0.0004, 0.3333, 0.5554], ["N", 0.0, 0.5, 0.5422], ["N", 0.1667, 0.8333, 0.5422], ["N", 0.0, 0.0, 0.5422], ["N", 0.1667, 0.3333, 0.5422], ["N", 0.3333, 0.6667, 0.5422], ["N", 0.3333, 0.1667, 0.5422], ["N", 0.5, 0.5, 0.5422], ["N", 0.6667, 0.8333, 0.5422], ["N", 0.5, 0.0, 0.5422], ["N", 0.6667, 0.3333, 0.5422], ["N", 0.8333, 0.6667, 0.5422], ["N", 0.8333, 0.1667, 0.5422], ["Ga", 0.0, 0.5, 0.4994], ["Ga", 0.1667, 0.8333, 0.4994], ["Ga", 0.0, 0.0, 0.4994], ["Ga", 0.1667, 0.3333, 0.4994], ["Ga", 0.3333, 0.6667, 0.4994], ["Ga", 0.3333, 0.1667, 0.4994], ["Ga", 0.5, 0.5, 0.4994], ["Ga", 0.6667, 0.8333, 0.4994], ["Ga", 0.5, 0.0, 0.4994], ["Ga", 0.6667, 0.3333, 0.4994], ["Ga", 0.8333, 0.6667, 0.4994], ["Ga", 0.8333, 0.1667, 0.4994], ["N", 0.1667, 0.6667, 0.4855], ["N", 0.3333, 1.0, 0.4855], ["N", 0.1667, 0.1667, 0.4855], ["N", 0.3333, 0.5, 0.4855], ["N", 0.5, 0.8333, 0.4855], ["N", 0.5, 0.3333, 0.4855], ["N", 0.6667, 0.6667, 0.4855], ["N", 0.8333, 1.0, 0.4855], ["N", 0.6667, 0.1667, 0.4855], ["N", 0.8333, 0.5, 0.4855], ["N", 0.0, 0.8333, 0.4855], ["N", 1.0, 0.3333, 0.4855], ["Ga", 0.1667, 0.6667, 0.4427], ["Ga", 0.3333, 1.0, 0.4427], ["Ga", 0.1667, 0.1667, 0.4427], ["Ga", 0.3333, 0.5, 0.4427], ["Ga", 0.5, 0.8333, 0.4427], ["Ga", 0.5, 0.3333, 0.4427], ["Ga", 0.6667, 0.6667, 0.4427], ["Ga", 0.8333, 1.0, 0.4427], ["Ga", 0.6667, 0.1667, 0.4427], ["Ga", 0.8333, 0.5, 0.4427], ["Ga", 0.0, 0.8333, 0.4427], ["Ga", 1.0, 0.3333, 0.4427], ["N", 0.0, 0.5, 0.4287], ["N", 0.1667, 0.8333, 0.4287], ["N", 0.0, 0.0, 0.4287], ["N", 0.1667, 0.3333, 0.4287], ["N", 0.3333, 0.6667, 0.4287], ["N", 0.3333, 0.1667, 0.4287], ["N", 0.5, 0.5, 0.4287], ["N", 0.6667, 0.8333, 0.4287], ["N", 0.5, 0.0, 0.4287], ["N", 0.6667, 0.3333, 0.4287], ["N", 0.8333, 0.6667, 0.4287], ["N", 0.8333, 0.1667, 0.4287], ["Ga", 0.0, 0.5, 0.386], ["Ga", 0.1667, 0.8333, 0.386], ["Ga", 0.0, 0.0, 0.386], ["Ga", 0.1667, 0.3333, 0.386], ["Ga", 0.3333, 0.6667, 0.386], ["Ga", 0.3333, 0.1667, 0.386], ["Ga", 0.5, 0.5, 0.386], ["Ga", 0.6667, 0.8333, 0.386], ["Ga", 0.5, 0.0, 0.386], ["Ga", 0.6667, 0.3333, 0.386], ["Ga", 0.8333, 0.6667, 0.386], ["Ga", 0.8333, 0.1667, 0.386], ["N", 0.1667, 0.6667, 0.372], ["N", 0.3333, 1.0, 0.372], ["N", 0.1667, 0.1667, 0.372], ["N", 0.3333, 0.5, 0.372], ["N", 0.5, 0.8333, 0.372], ["N", 0.5, 0.3333, 0.372], ["N", 0.6667, 0.6667, 0.372], ["N", 0.8333, 1.0, 0.372], ["N", 0.6667, 0.1667, 0.372], ["N", 0.8333, 0.5, 0.372], ["N", 0.0, 0.8333, 0.372], ["N", 1.0, 0.3333, 0.372], ["H", 0.3333, 1.0, 0.3497], ["H", 0.1667, 0.1667, 0.3497], ["H", 0.3333, 0.5, 0.3497], ["H", 0.5, 0.8333, 0.3497], ["H", 0.6667, 0.6667, 0.3497], ["H", 0.6667, 0.1667, 0.3497], ["H", 0.8333, 0.5, 0.3497], ["H", 0.0, 0.8333, 0.3497], ["H", 1.0, 0.3333, 0.3497], ["Ga", 0.9942, 0.5029, 0.0026], ["Ga", 0.1552, 0.8297, 0.9994], ["Ga", 0.9911, 0.9984, 0.0011], ["Ga", 0.1596, 0.3347, 0.0015], ["Ga", 0.324, 0.6678, 0.0007], ["Ga", 0.3257, 0.1707, 0.9991], ["Ga", 0.4986, 0.5024, 0.9985], ["Ga", 0.6604, 0.8368, 0.001], ["Ga", 0.4968, 0.0054, 0.002], ["Ga", 0.664, 0.3303, 0.9982], ["Ga", 0.8252, 0.6673, 0.998], ["Ga", 0.834, 0.1733, 0.001], ["N", 0.1617, 0.6695, 0.0153], ["N", 0.3243, 0.0013, 0.0125], ["N", 0.1578, 0.1662, 0.0143], ["N", 0.3321, 0.503, 0.0133], ["N", 0.4927, 0.8337, 0.0145], ["N", 0.4975, 0.3347, 0.0127], ["N", 0.6608, 0.669, 0.0131], ["N", 0.8267, 0.0016, 0.0147], ["N", 0.6655, 0.1676, 0.015], ["N", 0.8255, 0.5021, 0.0133], ["N", 0.9913, 0.8319, 0.0141], ["N", 0.9972, 0.338, 0.0158], ["Ga", 0.1664, 0.6674, 0.0573], ["Ga", 0.3313, 0.0001, 0.0561], ["Ga", 0.1655, 0.1663, 0.0568], ["Ga", 0.334, 0.5008, 0.0564], ["Ga", 0.4992, 0.8333, 0.057], ["Ga", 0.5002, 0.3337, 0.0558], ["Ga", 0.6661, 0.6667, 0.0562], ["Ga", 0.8326, 0.0004, 0.057], ["Ga", 0.6672, 0.1673, 0.0571], ["Ga", 0.8315, 0.5003, 0.0562], ["Ga", 0.9986, 0.8326, 0.0565], ["Ga", 0.9997, 0.3337, 0.0576], ["N", 0.0, 0.5, 0.0707], ["N", 0.1667, 0.8333, 0.0707], ["N", 0.0, 0.0, 0.0707], ["N", 0.1667, 0.3333, 0.0707], ["N", 0.3333, 0.6667, 0.0707], ["N", 0.3333, 0.1667, 0.0707], ["N", 0.5, 0.5, 0.0707], ["N", 0.6667, 0.8333, 0.0707], ["N", 0.5, 0.0, 0.0707], ["N", 0.6667, 0.3333, 0.0707], ["N", 0.8333, 0.6667, 0.0707], ["N", 0.8333, 0.1667, 0.0707], ["Ga", 0.0, 0.5, 0.1135], ["Ga", 0.1667, 0.8333, 0.1135], ["Ga", 0.0, 0.0, 0.1135], ["Ga", 0.1667, 0.3333, 0.1135], ["Ga", 0.3333, 0.6667, 0.1135], ["Ga", 0.3333, 0.1667, 0.1135], ["Ga", 0.5, 0.5, 0.1135], ["Ga", 0.6667, 0.8333, 0.1135], ["Ga", 0.5, 0.0, 0.1135], ["Ga", 0.6667, 0.3333, 0.1135], ["Ga", 0.8333, 0.6667, 0.1135], ["Ga", 0.8333, 0.1667, 0.1135], ["N", 0.1667, 0.6667, 0.1275], ["N", 0.3333, 1.0, 0.1275], ["N", 0.1667, 0.1667, 0.1275], ["N", 0.3333, 0.5, 0.1275], ["N", 0.5, 0.8333, 0.1275], ["N", 0.5, 0.3333, 0.1275], ["N", 0.6667, 0.6667, 0.1275], ["N", 0.8333, 1.0, 0.1275], ["N", 0.6667, 0.1667, 0.1275], ["N", 0.8333, 0.5, 0.1275], ["N", 0.0, 0.8333, 0.1275], ["N", 1.0, 0.3333, 0.1275], ["Ga", 0.1667, 0.6667, 0.1702], ["Ga", 0.3333, 1.0, 0.1702], ["Ga", 0.1667, 0.1667, 0.1702], ["Ga", 0.3333, 0.5, 0.1702], ["Ga", 0.5, 0.8333, 0.1702], ["Ga", 0.5, 0.3333, 0.1702], ["Ga", 0.6667, 0.6667, 0.1702], ["Ga", 0.8333, 1.0, 0.1702], ["Ga", 0.6667, 0.1667, 0.1702], ["Ga", 0.8333, 0.5, 0.1702], ["Ga", 0.0, 0.8333, 0.1702], ["Ga", 1.0, 0.3333, 0.1702], ["N", 0.0, 0.5, 0.1842], ["N", 0.1667, 0.8333, 0.1842], ["N", 0.0, 0.0, 0.1842], ["N", 0.1667, 0.3333, 0.1842], ["N", 0.3333, 0.6667, 0.1842], ["N", 0.3333, 0.1667, 0.1842], ["N", 0.5, 0.5, 0.1842], ["N", 0.6667, 0.8333, 0.1842], ["N", 0.5, 0.0, 0.1842], ["N", 0.6667, 0.3333, 0.1842], ["N", 0.8333, 0.6667, 0.1842], ["N", 0.8333, 0.1667, 0.1842], ["Ga", 0.0, 0.5, 0.2269], ["Ga", 0.1667, 0.8333, 0.2269], ["Ga", 0.0, 0.0, 0.2269], ["Ga", 0.1667, 0.3333, 0.2269], ["Ga", 0.3333, 0.6667, 0.2269], ["Ga", 0.3333, 0.1667, 0.2269], ["Ga", 0.5, 0.5, 0.2269], ["Ga", 0.6667, 0.8333, 0.2269], ["Ga", 0.5, 0.0, 0.2269], ["Ga", 0.6667, 0.3333, 0.2269], ["Ga", 0.8333, 0.6667, 0.2269], ["Ga", 0.8333, 0.1667, 0.2269], ["N", 0.1667, 0.6667, 0.2409], ["N", 0.3333, 1.0, 0.2409], ["N", 0.1667, 0.1667, 0.2409], ["N", 0.3333, 0.5, 0.2409], ["N", 0.5, 0.8333, 0.2409], ["N", 0.5, 0.3333, 0.2409], ["N", 0.6667, 0.6667, 0.2409], ["N", 0.8333, 1.0, 0.2409], ["N", 0.6667, 0.1667, 0.2409], ["N", 0.8333, 0.5, 0.2409], ["N", 0.0, 0.8333, 0.2409], ["N", 1.0, 0.3333, 0.2409], ["H", 0.3333, 1.0, 0.2632], ["H", 0.1667, 0.1667, 0.2632], ["H", 0.3333, 0.5, 0.2632], ["H", 0.5, 0.8333, 0.2632], ["H", 0.6667, 0.6667, 0.2632], ["H", 0.6667, 0.1667, 0.2632], ["H", 0.8333, 0.5, 0.2632], ["H", 0.0, 0.8333, 0.2632], ["H", 1.0, 0.3333, 0.2632], ["O", 0.8164, 0.0308, 0.9108], ["Al", 0.1503, 0.6338, 0.6728], ["O", 0.2797, 0.2939, 0.9106], ["O", 0.4674, 0.5842, 0.7727], ["O", 0.0423, 0.2837, 0.762], ["O", 0.1195, 0.9669, 0.9201], ["Al", 0.8864, 0.853, 0.8286], ["Al", 0.028, 0.3695, 0.9428], ["Al", 0.4202, 0.7912, 0.712], ["O", 0.9853, 0.614, 0.6939], ["Al", 0.7288, 0.1665, 0.7818], ["Al", 0.7389, 0.3456, 0.9257], ["Al", 0.1183, 0.6187, 0.8205], ["O", 0.3697, 0.4114, 0.6934], ["O", 0.8961, 0.7827, 0.9045], ["Al", 0.8918, 0.2159, 0.7369], ["Al", 0.9708, 0.8293, 0.9415], ["Al", 0.0738, 0.8451, 0.8897], ["O", 0.6805, 0.0414, 0.8125], ["Al", 0.4728, 0.24, 0.7558], ["Al", 0.202, 0.9285, 0.8387], ["Al", 0.032, 0.3266, 0.6746], ["Al", 0.7031, 0.5348, 0.7217], ["O", 0.0467, 0.9096, 0.7072], ["O", 0.2947, 0.6454, 0.6496], ["Sr", 0.5238, 0.1672, 0.6859], ["Al", 0.138, 0.6537, 0.9419], ["O", 0.477, 0.6951, 0.6932], ["O", 0.8044, 0.6766, 0.9574], ["O", 0.1862, 0.2681, 0.8119], ["O", 0.6515, 0.8694, 0.96], ["O", 0.6894, 0.4607, 0.9137], ["O", 0.2529, 0.7572, 0.7011], ["O", 0.2903, 0.6733, 0.8729], ["Sr", 0.5038, 0.1872, 0.8648], ["O", 0.1927, 0.5503, 0.7958], ["O", 0.5032, 0.9648, 0.7225], ["Al", 0.8583, 0.6161, 0.7845], ["O", 0.3312, 0.1767, 0.6557], ["Al", 0.2613, 0.134, 0.9235], ["O", 0.7896, 0.9049, 0.8549], ["O", 0.4396, 0.8683, 0.7856], ["O", 0.1526, 0.513, 0.9194], ["O", 0.7299, 0.3781, 0.8466], ["Al", 0.3206, 0.366, 0.945], ["Al", 0.0028, 0.7834, 0.6739], ["O", 0.8844, 0.2903, 0.8058], ["Al", 0.8194, 0.0591, 0.8349], ["Al", 0.6571, 0.5801, 0.9314], ["O", 0.9955, 0.9406, 0.6551], ["Sr", 0.2681, 0.4379, 0.7369], ["O", 0.4971, 0.9948, 0.9621], ["Al", 0.8371, 0.4855, 0.6678], ["O", 0.6533, 0.1738, 0.9066], ["O", 0.6157, 0.6722, 0.9047], ["Al", 0.5135, 0.8956, 0.8208], ["O", 0.174, 0.4907, 0.6909], ["O", 0.231, 0.8772, 0.7517], ["O", 0.9172, 0.3118, 0.7048], ["O", 0.0971, 0.7813, 0.9606], ["O", 0.2055, 0.7941, 0.8217], ["Al", 0.8068, 0.1692, 0.8971], ["Al", 0.7611, 0.7691, 0.8815], ["O", 0.7757, 0.071, 0.757], ["O", 0.3097, 0.1, 0.8295], ["O", 0.6721, 0.2928, 0.9604], ["O", 0.8239, 0.9984, 0.7], ["O", 0.5037, 0.5669, 0.6499], ["Al", 0.1219, 0.5744, 0.8864], ["O", 0.4927, 0.9601, 0.8538], ["O", 0.9909, 0.471, 0.6521], ["O", 0.6834, 0.5124, 0.7982], ["Al", 0.3817, 0.6757, 0.7861], ["Al", 0.3332, 0.2601, 0.819], ["O", 0.4938, 0.5012, 0.9563], ["Sr", 0.4286, 0.5655, 0.8637], ["O", 0.0133, 0.5017, 0.963], ["Al", 0.8716, 0.3544, 0.8403], ["O", 0.6992, 0.8475, 0.6529], ["Al", 0.8999, 0.4669, 0.7252], ["O", 0.4131, 0.2999, 0.7845], ["Al", 0.667, 0.4901, 0.8369], ["Al", 0.26, 0.2657, 0.6736], ["O", 0.7422, 0.4194, 0.7029], ["Al", 0.4298, 0.9657, 0.7567], ["Al", 0.7387, 0.0145, 0.668], ["O", 0.8452, 0.5939, 0.7464], ["O", 0.3402, 0.6945, 0.7458], ["Al", 0.3678, 0.851, 0.8783], ["O", 0.9432, 0.9575, 0.9614], ["O", 0.8863, 0.1703, 0.6526], ["O", 0.0841, 0.6926, 0.9062], ["O", 0.7125, 0.6774, 0.7045], ["O", 0.8891, 0.1825, 0.9621], ["O", 0.0978, 0.1938, 0.6927], ["O", 0.4072, 0.1298, 0.9139], ["Al", 0.5052, 0.0672, 0.9277], ["O", 0.5617, 0.4181, 0.7433], ["O", 0.1368, 0.7799, 0.6528], ["Al", 0.4824, 0.8372, 0.9471], ["O", 0.349, 0.1306, 0.7306], ["O", 0.8849, 0.7792, 0.7945], ["O", 0.2493, 0.9139, 0.8754], ["O", 0.5516, 0.1442, 0.7696], ["O", 0.033, 0.5031, 0.8526], ["O", 0.9289, 0.0309, 0.8108], ["Al", 0.5349, 0.4785, 0.7781], ["Al", 0.3411, 0.5355, 0.6715], ["O", 0.9608, 0.5517, 0.7996], ["O", 0.3178, 0.7057, 0.9604], ["Al", 0.1893, 0.7094, 0.7373], ["O", 0.7444, 0.6621, 0.8503], ["O", 0.832, 0.328, 0.7553], ["O", 0.5881, 0.021, 0.6555], ["O", 0.691, 0.3453, 0.6507], ["O", 0.8481, 0.1984, 0.8598], ["O", 0.8483, 0.647, 0.6533], ["O", 0.4535, 0.892, 0.9131], ["O", 0.1719, 0.3619, 0.9613], ["O", 0.3016, 0.2039, 0.9608], ["O", 0.4788, 0.3905, 0.8407], ["Al", 0.9846, 0.0156, 0.6886], ["Al", 0.6196, 0.6951, 0.6756], ["Sr", 0.8138, 0.8745, 0.7508], ["Al", 0.1736, 0.9945, 0.7378], ["O", 0.0296, 0.8764, 0.8517], ["Al", 0.0626, 0.1593, 0.7867], ["Al", 0.0057, 0.4266, 0.7785], ["O", 0.8956, 0.3351, 0.9155], ["O", 0.082, 0.0531, 0.7596], ["Al", 0.8259, 0.0101, 0.9472], ["O", 0.0598, 0.5412, 0.7456], ["O", 0.1921, 0.3519, 0.6497], ["O", 0.4681, 0.719, 0.8221]]}, "definitions": "The barrier for holes is the channel's valence edge less the insulator's, and that for electrons is the insulator's conduction edge less the channel's. By our own rule, the glass's valence edge passes over one filled level for every 20 anions, which in oxides usually puts it 0.2 to 0.7 eV under the highest, and with nitrogen can put it further. Its conduction edge passes over up to as many empty levels that are spread over fewer than ten atoms.", "run_times": ["r²SCAN and HSE06 on the channel's crystal (4 atoms): 11 s on 16 vCPUs (Intel Xeon).", "melt, quench and vibrations of the glass with PET-MAD, 6 runs (120 atoms): 1,367 to 4,129 s each on 4 vCPUs (AMD EPYC, Intel Xeon).", "r²SCAN relaxation of the glass in the DFT code, 6 runs (120 atoms): 89 to 369 s each on 16 vCPUs (AMD EPYC, Intel Xeon).", "levels of the glass in the DFT code, once with HSE06 and twice with dielectric-dependent PBE0, 6 runs (120 atoms): 145 to 418 s each on 16 vCPUs (AMD EPYC, Intel Xeon).", "melt and quench of the insulator on the channel with PET-MAD, 10 runs (302 atoms): 867 to 3,947 s each on 16 vCPUs (AMD EPYC, Intel Xeon).", "r²SCAN relaxation of the stack in the DFT code, 10 runs (392 atoms): 369 to 1,184 s each on 16 vCPUs (Intel Xeon)."]}